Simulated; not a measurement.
{"formula": "Nb2VO6", "space_group": "P4_2/mnm", "property": "surface energy and band edges", "of": {"face": "(1 0 0)", "termination": "3 O, with Nb2V at 0.95 Å beneath it as cut"}, "method": {"name": "r²SCAN on a slab, with HSE06 for the band edges that are marked so", "program": "dft", "known_error": "Magnets with a gap are untested, and on ten faces of other crystals ionisation energies were on average 0.8 eV too low in r²SCAN and 0.4 eV off in HSE06, and up to 1.7 and 1.1 too low."}, "notes": ["The slab was started in the crystal's magnetic order, and no other was tried at the face.", "The band edges given are the crystal's own.", "The surface stress is rough: in our test on one face of a metal, it went from 0.8 to 1.9 N/m with the mesh and the thickness.", "The moments are sizes, for each element's outermost atoms, however deep those lie. Each is within a sphere whose radius is about 0.4 of its atom's shortest bond, so a change in that bond at the face changes the value by that alone.", "The cut breaks 9.3 Nb–O (2.01 Å) and 4.6 V–O (2.08 Å) bonds per nm², for the two new faces together.", "The slab's atoms weren't shaken in DFT, so any distortion that orders the orbitals at the face may have been missed. In our tests with a U on six faces whose ions have a choice of orbitals, shaking lowered two surface energies, by 12 and 23%.", "The slab is bare and stoichiometric. A learned potential (PET-OMat) chose its cut and starting positions, from which r²SCAN relaxed it, with its middle held. A reconstruction may have been missed.", "The remaining notes are on the crystal's structure and ground state.", "r²SCAN can choose the wrong magnetic order, or give one to a crystal that really has none."], "caution": "Some of these results are doubtful; see the notes after them.", "values": {"surface_energy_J_per_m2": 1.22, "ionisation_energy_eV": 5.22, "electron_affinity_eV": 5.08, "ionisation_energy_hse06_eV": 6.12, "electron_affinity_hse06_eV": 5.37, "work_function_eV": 5.09, "gap_at_face_eV": 0.0, "tensile_surface_stress_averaged_over_directions_N_per_m": -0.2, "outer_atoms_move_out_from_slab_middle_A": {"O": 0.09}, "moment_within_spheres_of_topmost_atoms_μB": {"V": 1.78}, "their_moment_within_spheres_in_the_crystal_μB": {"V": 1.89}}, "structure": {"cell": {"a": 4.769, "c": 9.05}, "sites": [["Nb", "4e", 0, 0, 0.3299], ["V", "2a", 0, 0, 0], ["O", "4f", 0.3086, 0.3086, 0], ["O", "8j", 0.2977, 0.2977, 0.3287]], "relaxed_in": "r²SCAN", "starting_structure": "a guess, made by putting other elements into another crystal's structure, and relaxing or resizing it with learned potentials", "slab": {"atoms": 108, "thickness_A": 28.6, "surface_cell": {"a": 4.77, "b": 9.05, "gamma": 90.0}}}, "ground_state": {"method": "r²SCAN", "program": "dft", "energy_above_hull_meV_per_atom": 0, "magnetic_order": "antiferromagnetic"}, "notes_on_the_results": {"notes": ["The slab has no gap. That may be because its faces have states of their own, but also because its d or f electrons have filled other orbitals than in the crystal, so all its values are doubtful.", "HSE06 was run on a mesh that is coarse for a slab with no gap, so its band edges are less sure.", "HSE06 changes the step in potential across the face by 0.4 eV, far more than usual, so its band edges are less sure.", "In r²SCAN+U (U = 1 eV on V) the crystal has a gap of 0.32 eV. Here it's relaxed and cut without the U, which our slabs keep only for closed shells, or for magnets with a clear gap. The slab's d or f electrons may still have settled in other orbitals than the crystal's, which isn't checked directly.", "The remaining notes are on the crystal's structure and ground state.", "Without a U, the gap in r²SCAN of a compound with moments on an open d shell can be several times too narrow."]}, "run_times": {"this_property": ["The learned potential PET-OMat, first guess at the structure, which DFT may not use (36 atoms): 11 s on 4 vCPUs (AMD EPYC).", "The learned potential PET-OMat, screening and relaxations of candidate slabs, 4 runs: from 2.4 min (at most 96 atoms, 1 face) to 18 min (at most 200 atoms, 9 faces) on 16 vCPUs (AMD EPYC), summing to 27 min.", "r²SCAN relaxation in a fixed cell, 7 runs (spin-polarised, cell with vacuum): from 1.8 min (72 atoms, 15 k-points, 7 steps) to 7.7 min (144 atoms, 12 k-points, 6 steps) on 16 vCPUs (AMD EPYC), summing to 29 min.", "r²SCAN relaxation in a fixed cell (216 atoms, 12 k-points, spin-polarised, cell with vacuum, 9 steps): 12 min on 32 vCPUs (AMD EPYC).", "r²SCAN single point, 11 runs (spin-polarised): from 27 s (36 atoms, 72 k-points) to 9.8 min (144 atoms, 30 k-points, cell with vacuum) on 16 vCPUs (AMD EPYC), summing to 39 min.", "r²SCAN single point (216 atoms, 30 k-points, spin-polarised, cell with vacuum): 14 min on 32 vCPUs (Intel Xeon).", "r²SCAN single point with band energies (216 atoms, 30 k-points, bands at 12 k-points, spin-polarised, cell with vacuum): 20 min on 32 vCPUs (Intel Xeon).", "r²SCAN single point with band energies, 3 runs (spin-polarised): from 18 s (36 atoms, 45 k-points, bands at 1 k-point) to 5.8 min (108 atoms, 18 k-points, bands at 22 k-points, cell with vacuum) on 16 vCPUs (AMD EPYC), summing to 6.5 min.", "HSE06 single point with band energies, 2 runs (36 atoms, 45 k-points, spin-polarised): 1.8 min (bands at 6 k-points) and 1.9 min (bands at 7 k-points) on 32 vCPUs (AMD EPYC).", "PBEsol+U single point (36 atoms, 12 k-points, spin-polarised): 27 s on 4 vCPUs (AMD EPYC).", "HSE06 single point, 3 runs (spin-polarised): from 2.5 min (36 atoms, 45 k-points) to 16 min (72 atoms, 15 k-points, cell with vacuum) on 16 vCPUs (AMD EPYC), summing to 28 min.", "HSE06 single point (144 atoms, 6 k-points, spin-polarised, cell with vacuum): 23 min on 32 vCPUs (Intel Xeon).", "Together these used 74 vCPU-hours.", "These runs were for 3 cuts of its faces together."]}}